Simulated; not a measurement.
{"formula": "SrTa2O6", "space_group": "Pnma", "property": "infrared spectrum", "method": {"name": "r²SCAN, from the harmonic vibrations at Γ and the Born charges", "program": "dft", "known_error": "In our tests of r²SCAN on 200 measured infrared and Raman lines of 41 crystals, half of the frequencies were within 1.6% and nine in ten within 7%, soft ones worst, but no intensity was compared with a measurement."}, "notes": ["By symmetry, the optical modes are 15Ag + 12B1g + 15B2g + 12B3g, seen in Raman spectra alone; 14B1u + 11B2u + 14B3u, seen in infrared spectra alone; and 12Au, seen in neither.", "The lines are at their harmonic, transverse frequencies. Stability away from Γ wasn't calculated. Only some are described one by one, mostly the strongest. Intensities are areas, averaged over directions and for a mole of the formula as it's written. A relative one has the largest as 100, and is null where symmetry forbids the line. Brackets give the direction of the field that is absorbed. Only the main shares of the kinetic energy are given. A line with no motion named may still stretch bonds.", "The values leave out spin–orbit coupling.", "The remaining notes are on the crystal's structure and ground state.", "In a wide-gap oxide of Ti, V, Nb, Ta, Mo or W, the gap in r²SCAN is typically 0 to 15% below the measured edge of absorption, by our tests."], "caution": "Some of these results are doubtful; see the notes after them.", "structure": {"cell": {"a": 11.044, "b": 7.639, "c": 5.625}, "sites": [["Sr", "4c", 0.0395, 0.25, 0.0378], ["Ta", "8d", 0.1425, 0.5043, 0.5355], ["O", "4c", 0.1459, 0.25, 0.4699], ["O", "4c", 0.3702, 0.25, 0.1384], ["O", "8d", 0.0242, 0.5336, 0.2819], ["O", "8d", 0.2135, 0.0488, 0.859]], "relaxed_in": "r²SCAN", "starting_structure": "a measured one from the Crystallography Open Database"}, "values": {"infrared_active_lines": 39, "strongest_line_cm-1": 553, "its_intensity_km_per_mol": 1816, "total_intensity_km_per_mol": 13594, "highest_polar_longitudinal_frequency_cm-1": 900, "lines": [{"frequency_cm-1": 44, "symmetry": "Au", "relative_intensity": null, "raman_active": false, "kinetic_energy": "Ta 92%"}, {"frequency_cm-1": 106, "symmetry": "B2u (∥ b)", "relative_intensity": 75, "raman_active": false, "kinetic_energy": "Ta 45%, Sr 32%, O 23%"}, {"frequency_cm-1": 173, "symmetry": "B3u (∥ a)", "relative_intensity": 38, "raman_active": false, "kinetic_energy": "Sr 50%, O 31%, Ta 19%"}, {"frequency_cm-1": 193, "symmetry": "B2u (∥ b)", "relative_intensity": 82, "raman_active": false, "kinetic_energy": "O 72%, Ta 15%"}, {"frequency_cm-1": 324, "symmetry": "B2u (∥ b)", "relative_intensity": 38, "raman_active": false, "kinetic_energy": "O 84%"}, {"frequency_cm-1": 419, "symmetry": "B1u (∥ c)", "relative_intensity": 45, "raman_active": false, "kinetic_energy": "O 91%", "motion": "stretches Ta–O"}, {"frequency_cm-1": 527, "symmetry": "B3u (∥ a)", "relative_intensity": 55, "raman_active": false, "kinetic_energy": "O 95%", "motion": "stretches Ta–O"}, {"frequency_cm-1": 553, "symmetry": "B2u (∥ b)", "relative_intensity": 100, "raman_active": false, "kinetic_energy": "O 100%", "motion": "stretches Ta–O"}, {"frequency_cm-1": 642, "symmetry": "B1u (∥ c)", "relative_intensity": 68, "raman_active": false, "kinetic_energy": "O 98%", "motion": "stretches Ta–O"}, {"frequency_cm-1": 911, "symmetry": "B3g", "relative_intensity": null, "raman_active": true, "kinetic_energy": "O 99%", "motion": "stretches Ta–O"}], "all_absorbing_lines_cm-1": [67, 100, 104, 106, 119, 138, 159, 162, 173, 191, 193, 197, 201, 224, 229, 276, 319, 321, 324, 338, 338, 364, 367, 408, 419, 419, 422, 443, 460, 467, 478, 506, 527, 553, 629, 642, 728, 842, 899], "their_relative_intensities": [0, 8, 0, 75, 3, 0, 21, 16, 38, 31, 82, 2, 14, 20, 0, 3, 3, 18, 38, 1, 1, 29, 0, 20, 45, 4, 7, 7, 0, 16, 1, 7, 55, 100, 1, 68, 2, 13, 0]}, "ground_state": {"method": "r²SCAN", "program": "dft", "energy_above_hull_meV_per_atom": 0, "magnetic_order": "none"}, "notes_on_the_results": {"notes": ["The second strongest line, at 193 cm⁻¹, is 82% as strong as the strongest, so a small error could make them change places.", "The Born charges, as means over directions and each element's atoms, are 2.66 for Sr, 6.97 for Ta and −2.77 for O."]}, "run_times": {"this_property": ["r²SCAN DFPT Γ-point phonons, permittivity and Born charges with their ground state (36 atoms, 24 k-points, 96-point k-mesh for the field's response in a reduced basis): 3.7 min on one H100 GPU."]}}